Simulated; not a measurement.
{"formula": "Pd5InGe", "space_group": "P4/mmm", "property": "electric field gradients and quadrupole couplings", "method": {"name": "r²SCAN", "program": "our DFT code", "known_error": "In our tests on 74 crystals, 83 quadrupole couplings of various elements lay typically 10% from the measured ones, and within 25% four times in five, though small ones can be far off."}, "notes": ["The gradients are for atoms at rest. Vzz is the tensor's principal value of largest size. A coupling is the size of eQVzz/h, for the isotope's tabulated quadrupole moment Q (Stone, IAEA, INDC(NDS)-0833, 2021). A site's number counts its element's sites in the structure's order.", "Spin–orbit coupling is left out, which can move the gradients at and beside In. In our tests it moved some heavy elements' by next to nothing, and Bi's in Bi₂Se₃ by over half."], "caution": "Some of these results are doubtful; see the notes after them.", "structure": {"cell": {"a": 4.02, "c": 6.978}, "sites": [["Pd", "1a", 0, 0, 0], ["Pd", "4i", 0, 0.5, 0.288], ["In", "1c", 0.5, 0.5, 0], ["Ge", "1b", 0, 0, 0.5]], "relaxed_in": "r²SCAN", "starting_structure": "a calculated one, made by putting other elements into a structure from the Materials Project or the Crystallography Open Database and relaxing it with the learned potential PET-OMat"}, "values": {"sites": {"Pd1": {"Vzz_1e21_V_per_m2": -6.08, "asymmetry": 0.0, "isotope": "105Pd", "quadrupole_coupling_size_MHz": 97.0, "highest_NQR_line_MHz": 29.1}, "Pd2": {"Vzz_1e21_V_per_m2": 2.16, "asymmetry": 0.88, "isotope": "105Pd", "quadrupole_coupling_size_MHz": 34.4, "highest_NQR_line_MHz": 9.28}, "In": {"Vzz_1e21_V_per_m2": -1.93, "asymmetry": 0.0, "Vzz_axis": "along c", "isotope": "115In", "quadrupole_coupling_size_MHz": 36.0, "highest_NQR_line_MHz": 6.01}, "Ge": {"Vzz_1e21_V_per_m2": -0.89, "asymmetry": 0.0, "isotope": "73Ge", "quadrupole_coupling_size_MHz": 4.2, "highest_NQR_line_MHz": 0.7}}}, "ground_state": {"method": "r²SCAN", "program": "our DFT code", "energy_above_hull_meV_per_atom": 0, "magnetic_order": "none"}, "notes_on_the_results": {"notes": ["By Löwdin's projections, In's p orbital along the axis of Vzz holds 0.73 electrons, and the two across it 0.66 each on average. These counts move charge from anions to cations, so they compare only between sites with like neighbours, and to about 0.03 electron. In our tests an imbalance of under 0.2 electron followed the gradient poorly.", "The gradient at Pd1 and Pd2 is what is left of large parts that cancel. In our repeats of gradients over 0.3 × 10²¹ V/m² that passed our other checks, our DFT code's and VASP's sizes differed by over a quarter at 3 of 36 sites of Pd and 12 of 55 of Pt.", "At Pd1, Pd2 and Ge, a coarser mesh of k-points may change the gradient by up to a quarter, or by 0.04 × 10²¹ V/m² where it is small.", "Where the asymmetry is near 1, Vzz's sign and axis say little."]}, "run_times": {"this_property": ["Our DFT code, r²SCAN single point with electric field gradients (7 atoms, 3,468 k-points): 9 s on 16 vCPUs (AMD EPYC).", "Our DFT code, r²SCAN single point with electric field gradients (7 atoms, 1,690 k-points): 25 s on 4 vCPUs (AMD EPYC).", "Our DFT code, r²SCAN single point (7 atoms, 720 k-points): 19 s on 4 vCPUs (AMD EPYC).", "Together these used 5.3 vCPU-minutes."]}}